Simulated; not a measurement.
{"formula": "Ba3Ag8Zn3", "space_group": "Immm", "property": "plasma frequency and Fermi velocity", "method": {"name": "r²SCAN", "program": "The DFT code and BoltzTraP2 26.3.1", "known_error": "In our tests on 28 metals, its plasma frequencies missed the measured ones by 13% in the median and were mostly too high, most of all in the magnets Fe and FeSn, at 1.7 and 2.6 times the measured."}, "notes": ["BoltzTraP2 interpolated the bands from 2022 irreducible k-points. The sums over the Fermi surface are at 300 K, without spin–orbit coupling. The plasma frequency is Drude's, unscreened. All electrons are taken to have one mean free path λ, which isn't calculated. Correlations that make electrons heavier are left out."], "structure": {"cell": {"a": 4.806, "b": 10.224, "c": 13.546}, "sites": [["Ba", "2a", 0, 0, 0], ["Ba", "4i", 0, 0, 0.306], ["Ag", "8l", 0, 0.2883, 0.1124], ["Ag", "8l", 0, 0.3466, 0.3257], ["Zn", "2d", 0.5, 0, 0.5], ["Zn", "4h", 0, 0.2283, 0.5]], "relaxed_in": "r²SCAN", "starting_structure": "a calculated one from the Alexandria database"}, "values": {"plasma_frequency_eV": 3.53, "rms_fermi_velocity_1e5_m_per_s": 5.57, "resistivity_times_mean_free_path_1e-16_ohm_m2": 23.4, "lowest_plasma_frequency_eV": 2.94, "highest_plasma_frequency_eV": 4.32, "resistivity_times_mean_free_path_along_best_axis_1e-16_ohm_m2": 15.8, "resistivity_times_mean_free_path_along_worst_axis_1e-16_ohm_m2": 32.3}, "ground_state": {"method": "r²SCAN", "program": "dft", "energy_above_hull_meV_per_atom": 65, "magnetic_order": "none"}, "notes_on_the_results": {"notes": ["The plasma frequency is 4.32 eV along a, 3.17 along c and 2.94 along b, with a root mean square of 3.53. On their own k-mesh, these sums have 0.37 states per eV and atom at the Fermi level.", "The resistivity times λ is 15.8 × 10⁻¹⁶ Ω m² along a, 29.4 along c and 32.3 along b, with a harmonic mean of 23.4."]}, "run_times": {"this_property": ["r²SCAN single point with band energies, 12 runs (14 atoms, 135 k-points): from 24 s (bands at 54 k-points) to 94 s (bands at 320 k-points) on 16 vCPUs, summing to 12 min.", "BoltzTraP2, band interpolation and Boltzmann transport, 5 runs (14 atoms, 8 bands): from 3 s (54 irreducible k-points) to 29 s (2,022 irreducible k-points) on 4 vCPUs (AMD EPYC), summing to 48 s.", "Together these used 3.3 vCPU-hours."]}}